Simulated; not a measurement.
{"formula": "SrAu2S2", "space_group": "I4_1/amd", "property": "point defect", "of": {"defect": "interstitial S"}, "method": {"name": "r²SCAN+rVV10 supercell at one k-point, searched from several starting structures in PBEsol, corrected for its size, and set against HSE06's band edges", "program": "VASP 6.6.1, with our DFT code for the band edges and the permittivity, and pydefect 0.10.1 for the correction"}, "notes": ["Charges from 0 to −2 were calculated, in a supercell of 50 atoms whose images lie 11.6 Å apart. There, at one mean-value k-point, away from Γ, VASP relaxed nine defect structures with PBEsol, and then, with r²SCAN+rVV10, the best at each charge that the defect held. A relaxation stops, often at its first step in the second functional, once it is predicted to gain under 4 meV more in the first or 8 meV in the second, and that gain is counted. One that runs out of steps may have up to 50 meV left. The size correction (after Kumagai and Oba) uses a static permittivity of 10.6 to 13.2 by axis.", "The remaining notes are on the crystal's structure and ground state.", "The gap in r²SCAN+rVV10 is typically 20 to 30% too narrow, by our tests.", "With spin–orbit coupling a gap in r²SCAN+rVV10 is usually too narrow, so it needn't be nearer the real one than the gap without."], "caution": "Some of these results are doubtful; see the notes after them.", "values": {"host_band_gap_eV": 2.43, "stable_charges": [0, -2], "further_charges_may_be_stable": true, "transition_levels": [{"charges": "0/-2", "above_valence_band_eV": 2.04, "below_conduction_band_eV": 0.39}], "formation_energy_with_fermi_level_at_valence_band_top_eV": {"0": 1.27, "-1": 3.63, "-2": 5.35}, "formation_energy_with_fermi_level_in_mid_gap_eV": 1.27, "growth_for_these_energies": {"favours_the_defect": "most", "chemical_potentials_from_elements_at_0_K_eV": {"S": -0.18}, "in_equilibrium_with": ["the phases into which the crystal would decompose, in its place", "elemental Au", "solid AuS from our own calculations"]}, "capture_of_a_carrier": {"charge_before": -2, "captures": "hole", "zero_phonon_line_eV": 1.72, "relaxation_energy_eV": 0.26, "mean_phonon_energy_meV": 23, "huang_rhys_factor": 11.4, "classical_barrier_to_nonradiative_capture_eV": 2.02, "emission_peak_if_radiative_eV": 1.45, "emission_width_at_300_K_eV": 0.28}}, "structure": {"origin_choice": 2, "cell": {"a": 6.139, "c": 12.59}, "sites": [["Sr", "4a", 0, 0.75, 0.125], ["Au", "8d", 0, 0, 0.5], ["S", "8e", 0, 0.25, 0.1123]], "relaxed_in": "r²SCAN+rVV10", "starting_structure": "a calculated one, made by putting other elements into a structure from the Materials Project or the Crystallography Open Database and relaxing it with the learned potential PET-OMat"}, "ground_state": {"method": "r²SCAN+rVV10", "program": "our DFT code", "energy_above_hull_meV_per_atom": 6, "magnetic_order": "none"}, "notes_on_the_results": {"notes": ["Aligned by the mean electrostatic potential, HSE06's valence-band top lies 0.41 eV below r²SCAN+rVV10's, and its conduction-band bottom 0.23 eV above r²SCAN+rVV10's, whose gap is 1.79 eV with the supercell's settings. These values leave out spin–orbit coupling, which narrows the ground state's gap by 0.19 eV. Unless it is said below, a deep level stays put while those edges move, so its depth changes by that edge's shift.", "The level (0/−2) takes more than one electron at once (negative U), and there the charge −1 lies 0.32 eV higher.", "At a charge of −2, it has 2 Au at 2.33 to 2.68 Å and 2 Sr at 2.88 to 2.92 Å, and one Au atom has moved 1.3 Å away from it. At a charge of 0, it has 1 S at 2.15 Å and 1 Au at 2.26 Å, and one S atom has moved 1.1 Å away from it.", "These energies put the crystal 6 meV per atom above its competing phases of other formulas, which is within the functional's error, so it is taken as level with them, which narrows the chemical potentials' range or fixes them. From its element at 0 K, whatever else that would form, it costs 0.18 eV less.", "At a charge of −2 the defect can capture a hole from the valence-band top, which frees 1.72 eV. The atoms then move, by 3.5 amu^½ Å in mass-weighted distance, and give 0.26 eV to phonons, so the emission peaks at 1.45 eV. Of that relaxation, 0.13 eV is the correction for the cell's size, mostly for the ions' polarisation beyond it. The motion and its forces are only those within the cell. By the forces that set off that motion, the phonons' mean energy is 23 meV, and so the Huang–Rhys factor is 11. That makes the band 0.18 eV wide at half its height in the cold, and 0.28 eV at 300 K. The two states' parabolas cross 2.0 eV up, which is the classical barrier to capture without light. Any error in HSE06's gap passes into these energies. This capture is at the level (−1/−2), 1.72 eV above the valence-band top and 0.71 eV below the conduction-band bottom. That isn't among the levels above, since the state at a charge of −1 misses being stable by 0.32 eV where it comes nearest. In that state, with one unpaired electron and 62% of the atoms' spin on one Au and two S, it has 3 Au at 2.32 to 2.93 Å and 2 Sr at 2.94 Å, and one Au atom has moved 1.3 Å away from it. Stiff modes rule the phonons' mean energy, so the Huang–Rhys factor is a lower bound. In our tests in GaN, this method's emission peaks were 0.15 to 0.9 eV too low.", "At a charge of −2 at least one starting structure didn't settle, or rearranged the whole cell, and is left out. No run was made at a positive charge, since the search stops where PBEsol shows no level of the defect's own for more holes, so such a state isn't ruled out.", "Each charge's spin was chosen at a k-point that splits degenerate levels, and in PBEsol unless another came close there, so a higher one may be the true one. Only its likeliest places were calculated, so a lower one may have been missed. Only the nearest neighbours are listed, so longer bonds may be left out. HSE06 often makes so wide a gap too narrow, by a few tenths of an eV or, in the widest, by over 2 eV, so levels may lie further from one edge or both than is given, and one just inside the true gap may be missed. The edges' error also passes into the formation energies of charged states, and of those with a shallow or localised carrier."], "on_the_method": {"known_error": "This sort of defect wasn't checked systematically, but donors' levels deeper than 0.1 eV were 0.4 eV from measured ones on average, and anion vacancies' 0.6 eV; formation energies were 0.5 eV off for Schottky and Frenkel pairs, nearly all in halides, and a like calculation of neutral oxygen vacancies was 0.8 eV off."}}, "run_times": {"this_property": ["Our DFT code, r²SCAN single point, 2 runs (10 atoms): 11 s (36 k-points) and 11 s (144 k-points) on 4 vCPUs (AMD EPYC).", "Our DFT code, r²SCAN single point with band energies, 2 runs (10 atoms, 36 k-points): 9 s (bands at 19 k-points) and 16 s (bands at 49 k-points) on 4 vCPUs (AMD EPYC).", "Our DFT code, HSE06 single point with band energies (10 atoms, 75 k-points, bands at 2 k-points): 58 s on 16 vCPUs (AMD EPYC).", "Our DFT code, r²SCAN single point with band energies (10 atoms, 75 k-points, bands at 4 k-points): 7 s on 4 vCPUs (AMD EPYC).", "Our DFT code, r²SCAN DFPT Γ-point phonons, permittivity and Born charges with their ground state (10 atoms, 75 k-points, further k-points of its own for the field's response): 44 s on 16 vCPUs (AMD EPYC).", "pydefect, finite-size charge corrections, 15 runs: 2 s each on 4 vCPUs (Intel Xeon), summing to 30 s.", "Its runs, timed or not, include those on the perfect crystal, and any on an element, but not those behind its hull of competing phases."]}}